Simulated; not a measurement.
{"formula": "HfTi2Ni3PdAs4", "space_group": "Pm", "property": "orbital make-up of the electronic states", "method": {"name": "r²SCAN, with Löwdin's projections of the states", "program": "our DFT code", "known_error": "In our tests on 61 crystals, our DFT code and VASP agreed within 0.05 eV on a centre and 1 point on a share nine times in ten, but another choice of orbitals often changes a share by 10 to 60% of itself, and typically moves a centre by 0.1 eV, or by 0.3 for an early metal's d and 0.7 for a metal's p."}, "notes": ["Our DFT code projects the states on free atoms' orbitals, made orthogonal by Löwdin's method, and our own script averages over energy, so counts and shares are approximate.", "A shell's centre is the mean energy of the middle 80% of its filled states, over all its element's atoms, and its marks are the means around their 10% and 90% points. Its count includes its share of the bonds, so a formally empty shell has one too.", "Energies are from the Fermi level, and states are counted down to −12 eV, or −17 for Hf 5d, Ti 3d, As 4s and As 4p. A shell may have gaps between its marks, so its centre is a mean and needn't be a level. Weight in a distant band can pull a mark far out, and the centre too.", "Densities of states are of both spins, and are converged to about 5%, except beside narrow peaks and in dips. Those at the Fermi level are averaged over about 0.1 eV, so beside a steep edge they take in its tail.", "The rest of the states lies in shells that aren't named, such as most elements' outer s, or in no orbital, as between the atoms. Most metals' empty p shells aren't projected on, so their neighbours' counts and shares take in part of that weight.", "These states are calculated without spin–orbit coupling, which would split Hf 5d."], "values": {"filled_shells": {"Hf 5d": {"electrons_per_atom": 3.2, "centre_eV": -3.33, "lower_mark_eV": null, "upper_mark_eV": -0.8}, "Ti 3d": {"electrons_per_atom": 3.0, "centre_eV": -2.3, "lower_mark_eV": -6.2, "upper_mark_eV": -0.5}, "Ni 3d": {"electrons_per_atom": 8.9, "centre_eV": -2.26, "lower_mark_eV": -4.1, "upper_mark_eV": -1.0}, "Pd 4d": {"electrons_per_atom": 9.1, "centre_eV": -4.3, "lower_mark_eV": -6.0, "upper_mark_eV": -2.0}, "As 4s": {"electrons_per_atom": 1.6, "centre_eV": -12.28, "lower_mark_eV": -13.2, "upper_mark_eV": -8.1}, "As 4p": {"electrons_per_atom": 3.8, "centre_eV": -4.46, "lower_mark_eV": -6.6, "upper_mark_eV": -1.4}}, "states_at_the_fermi_level_per_eV_per_atom": 0.17, "mean_states_per_eV_per_atom_in_ranges_from_the_fermi_level": {"−1.5 to 0 eV": 0.66, "−0.3 to 0 eV": 0.16, "0 to 0.3 eV": 0.56, "0 to 1.5 eV": 0.7}, "shares_at_the_fermi_level_percent": {"Ti 3d": 40, "Ni 3d": 25, "As 4p": 14, "Hf 5d": 11, "Pd 4d": 4, "As 4s": 1, "the rest": 4}, "states_at_the_fermi_level_per_eV_per_atom_of_its_element": {"Hf 5d": 0.2, "Ti 3d": 0.38, "Ni 3d": 0.16, "Pd 4d": 0.079, "As 4s": 0.005, "As 4p": 0.067}}, "structure": {"cell": {"a": 6.269, "b": 3.739, "c": 7.236, "beta": 90.72}, "sites": [["Hf", "1a", 0, 0, 0], ["Ti", "1b", 0.0663, 0.5, 0.3708], ["Ti", "1b", 0.5552, 0.5, 0.5036], ["Ni", "1a", 0.3797, 0, 0.25], ["Ni", "1b", 0.161, 0.5, 0.748], ["Ni", "1b", 0.6687, 0.5, 0.1316], ["Pd", "1a", 0.8925, 0, 0.6257], ["As", "1a", 0.2917, 0, 0.575], ["As", "1a", 0.7633, 0, 0.3056], ["As", "1b", 0.2984, 0.5, 0.0624], ["As", "1b", 0.7396, 0.5, 0.8175]], "relaxed_in": "r²SCAN", "starting_structure": "a calculated one from the Open Quantum Materials Database"}, "ground_state": {"method": "r²SCAN", "program": "our DFT code", "energy_above_hull_meV_per_atom": 30, "magnetic_order": "none"}, "notes_on_the_results": {"notes": ["Part of Hf 5d lies far down, among the s bands, which pull its lower mark down to −8.8 eV, so that isn't given as a value.", "Within 1.5 eV of the Fermi level the density of states, per eV and atom and averaged over about 0.1 eV, is highest (1.06) at the lower end of that range. Within 1.5 eV of the Fermi level it is lowest (0.14) at −0.05 eV."]}, "run_times": {"this_property": ["Our DFT code, r²SCAN single point with density of states (11 atoms, 300 k-points, 1,782-point k-mesh for the density of states): 73 s on 16 vCPUs (AMD EPYC)."]}}